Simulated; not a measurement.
{"formula": "C14H14S2", "space_group": "P2_1/c", "property": "Bader charges", "method": {"name": "r²SCAN+rVV10, with Bader's analysis of the density", "program": "our DFT code", "known_error": "In our tests on over 100 crystals, our DFT code's and VASP's mean charges of an element differed by 0.01 e in the median, and by about 0.3 e at most, in perchlorates, where our DFT code's match a calculation with all the electrons."}, "notes": ["Sites are numbered by element in the order of the structure's list, and are given only where an element's atoms differ by 0.05 e or more.", "A Bader charge is not an oxidation state: in a salt it's usually smaller, and in an alloy it also counts how the atoms share the space.", "Our own script averages the atoms' charges, and gives any maximum of the density on a bond between two like atoms of a non-metal or metalloid to those atoms.", "The remaining notes are on the crystal's structure and ground state.", "In a crystal of molecules, the gap in r²SCAN+rVV10 was typically 35 to 45% narrower than by G₀W₀ in our tests."], "structure": {"cell": {"a": 5.81, "b": 7.243, "c": 13.881, "beta": 97.09}, "sites": [["C", "4e", 0.0387, 0.0384, 0.3309], ["C", "4e", 0.0685, 0.0287, 0.233], ["C", "4e", 0.1092, 0.0567, 0.0139], ["C", "4e", 0.206, 0.5311, 0.9017], ["C", "4e", 0.2692, 0.5515, 0.7056], ["C", "4e", 0.4053, 0.6122, 0.8742], ["C", "4e", 0.4372, 0.6227, 0.777], ["H", "4e", 0.0653, 0.5852, 0.3202], ["H", "4e", 0.0716, 0.1816, 0.0532], ["H", "4e", 0.1177, 0.6014, 0.1488], ["H", "4e", 0.1866, 0.0993, 0.9496], ["H", "4e", 0.1826, 0.5241, 0.9779], ["H", "4e", 0.4067, 0.1851, 0.7441], ["H", "4e", 0.4644, 0.1682, 0.571], ["S", "4e", 0.3357, 0.5723, 0.5857]], "relaxed_in": "r²SCAN+rVV10", "starting_structure": "a measured one from the Crystallography Open Database"}, "values": {"mean_charges_e": {"C": -0.07, "H": 0.06, "S": 0.07}, "charges_of_unlike_sites_e": {"C1": -0.05, "C2": -0.02, "C3": -0.09, "C4": -0.05, "C5": -0.2, "C6": -0.04, "C7": -0.03}, "mean_basin_volumes_Å3": {"C": 10.9, "H": 6.2, "S": 25.0}}, "ground_state": {"method": "r²SCAN+rVV10", "program": "our DFT code", "energy_above_hull_meV_per_atom": 135, "magnetic_order": "none"}, "notes_on_the_results": {"notes": ["The remaining notes are on the crystal's structure and ground state.", "Its volume ends 6% smaller than in the measured structure from which it began. The calculation leaves out thermal and zero-point expansion."]}, "run_times": {"this_property": ["Our DFT code, r²SCAN+rVV10 single point with Bader charges (60 atoms, 72 k-points): 20 s on 16 vCPUs (AMD EPYC)."]}}